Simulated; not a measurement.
{"formula": "Zr5C3As2", "space_group": "R-3m", "property": "orbital make-up of the electronic states", "method": {"name": "r²SCAN, with Löwdin's projections of the states", "program": "our DFT code", "known_error": "In our tests on 61 crystals, our DFT code and VASP agreed within 0.05 eV on a centre and 1 point on a share nine times in ten, but another choice of orbitals often changes a share by 10 to 60% of itself, and typically moves a centre by 0.1 eV, or by 0.3 for an early metal's d and 0.7 for a metal's p."}, "notes": ["Our DFT code projects the states on free atoms' orbitals, made orthogonal by Löwdin's method, and our own script averages over energy, so counts and shares are approximate.", "A shell's centre is the mean energy of the middle 80% of its filled states, over all its element's atoms, and its marks are the means around their 10% and 90% points. Its count includes its share of the bonds, so a formally empty shell has one too.", "Energies are from the Fermi level, and states are counted down to −17 eV. A shell may have gaps between its marks, so its centre is a mean and needn't be a level. Weight in a distant band can pull a mark far out, and the centre too.", "Densities of states are of both spins, and are converged to about 5%, except beside narrow peaks and in dips. Those at the Fermi level are averaged over about 0.1 eV, so beside a steep edge they take in its tail.", "The rest of the states lies in shells that aren't named, such as most elements' outer s, or in no orbital, as between the atoms. Most metals' empty p shells aren't projected on, so their neighbours' counts and shares take in part of that weight."], "values": {"filled_shells": {"Zr 4d": {"electrons_per_atom": 2.9, "centre_eV": null, "lower_mark_eV": null, "upper_mark_eV": -0.7}, "C 2p": {"electrons_per_atom": 3.3, "centre_eV": -2.96, "lower_mark_eV": -4.4, "upper_mark_eV": -2.0}, "As 4s": {"electrons_per_atom": 1.5, "centre_eV": -10.96, "lower_mark_eV": -11.9, "upper_mark_eV": -8.8}, "As 4p": {"electrons_per_atom": 3.8, "centre_eV": -2.94, "lower_mark_eV": -4.9, "upper_mark_eV": -0.8}}, "states_at_the_fermi_level_per_eV_per_atom": 0.39, "mean_states_per_eV_per_atom_in_ranges_from_the_fermi_level": {"−1.5 to 0 eV": 0.3, "−0.3 to 0 eV": 0.43, "0 to 0.3 eV": 0.37, "0 to 1.5 eV": 0.28}, "shares_at_the_fermi_level_percent": {"Zr 4d": 72, "As 4p": 16, "C 2p": 9, "As 4s": 1, "the rest": 3}, "states_at_the_fermi_level_per_eV_per_atom_of_its_element": {"Zr 4d": 0.57, "C 2p": 0.11, "As 4s": 0.011, "As 4p": 0.3}}, "structure": {"cell": {"a": 3.46, "c": 45.658}, "sites": [["Zr", "3a", 0, 0, 0], ["Zr", "6c", 0, 0, 0.1944], ["Zr", "6c", 0, 0, 0.277], ["C", "3b", 0, 0, 0.5], ["C", "6c", 0, 0, 0.3636], ["As", "6c", 0, 0, 0.0979]], "relaxed_in": "r²SCAN", "starting_structure": "a calculated one, made by putting other elements into a structure from the Materials Project or the Crystallography Open Database and relaxing it with the learned potential PET-OMat"}, "ground_state": {"method": "r²SCAN", "program": "our DFT code", "energy_above_hull_meV_per_atom": 16, "magnetic_order": "none"}, "notes_on_the_results": {"notes": ["Part of Zr 4d lies far down, among the s bands, which pull its lower mark down to −8.6 eV, and can pull its centre too, which comes out at −3.10 eV, so neither is given as a value.", "Within 1.5 eV of the Fermi level the density of states, per eV and atom and averaged over about 0.1 eV, is highest (0.55) at the upper end of that range. Within 1.5 eV of the Fermi level it is lowest (0.14) at +0.75 eV."]}, "run_times": {"this_property": ["Our DFT code, r²SCAN single point with density of states (10 atoms, 12×12×12 k-mesh, 22×22×22 k-mesh for the density of states): 70 s on 16 vCPUs (AMD EPYC)."]}}